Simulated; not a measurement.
{"material": "amorphous SiO₂/largely crystalline HfO₂ with an oxide layer of 75% Ta and 25% Be", "family": "dipole layers between amorphous silica and largely crystalline hafnia", "design": {"dopant": "Ta", "codopant": "Be", "share": 25}, "added_cations_1e14_per_cm2": {"Be": 1.81, "Ta": 5.44}, "method": "Learned potentials made this structure. NEP89 quenched the two films, and PET-MAD relaxed them, and then, with every mass set to 25 u, melted the middle of the stack at 5000 K, held it at 3200 K for 4.5 ps, cooled it to 1400 K in 9 ps and then to 100 K, and relaxed it. r²SCAN at 500 eV (PAW, Γ point, dipole correction) then relaxed it for up to 12 steps, towards 0.12 eV/Å. Atoms tagged 0 stayed where the potentials put them, and those tagged 2 moved as one body. The undoped stacks' and crystalline oxides' values were calculated beforehand in the DFT code, with the same PAW files. A threshold shift is the vacuum step of a blank, which is the same stack with a layer of HfO₂, less this stack's.", "check_against_measurements": "This method missed its check: for six elements, differences between mean shifts were 0.32 V off, where 0.25 was allowed and predicting no change gives 0.44. That supports a large change's direction, and not its size. The other quantities are unchecked. No measured shift was compared for Be.", "limits": "There is no silicon channel, gate metal or fixed charge, and the layer was put at the interface by hand. The potentials have no explicit long-range electrostatics. PET-MAD's energies favour large dipoles more than r²SCAN's do, so it probably exaggerates differences between layers. The slab's free faces can set its gap. The melt's height is fixed by an assumed volume for each oxide, which the added thickness mostly repeats.", "note": "This is one small glass. Its step scatters from glass to glass by 0.6 to 1.2 V, depending on the layer, so only the mean of many is a prediction. A state's shares are as the DFT code divides it among the atoms, and another division would give other shares.", "zero_of_the_shifts": "The blank only adds HfO₂ to HfO₂, which should shift nothing, yet its vacuum step lies 0.26 ± 0.05 V from that of the stack with no layer, for an unknown cause. So the zero of these shifts is unsure by about that much, and those from the blank were mostly more negative than the measured ones. This layer's mean shift is negative from the blank and positive from the stack with no layer, so the calculation doesn't show which way it moves a threshold.", "threshold_shift_of_all_cells_V": {"mean": -0.051, "standard_error": 0.069, "cells": 128, "mean_from_the_stack_with_no_layer": 0.214}, "r2SCAN": {"vacuum_step_hafnia_less_silica_eV": -2.651, "slab_gap_eV": 1.748, "highest_filled_state_shares": {"O": 0.94, "Si": 0.03, "Hf": 0.0, "Ta": 0.0, "Be": 0.03}, "lowest_empty_state_shares": {"O": 0.36, "Si": 0.01, "Hf": 0.09, "Ta": 0.54, "Be": 0.0}, "threshold_shift_V": 1.299, "largest_force_left_eV_per_angstrom": 0.093, "dopants": {"Be": {"effective_coordination_number": 3.45, "oxygen_bond_angstrom": 1.588, "share_of_its_oxygens_on_Si": 0.86, "share_of_its_oxygens_on_Hf": 0.0}, "Ta": {"effective_coordination_number": 4.83, "oxygen_bond_angstrom": 1.921, "share_of_its_oxygens_on_Si": 0.38, "share_of_its_oxygens_on_Hf": 0.42}}, "Si_O_Si_bridges": 40, "oxygens_on_one_Si": 15, "O_O_bonds": 0}, "structure_from_the_learned_potentials": {"cell_angstrom": [10.5, 10.5, 29.0], "elements": "O O O O Si O O Si O Si O Si O O O O O Si Si O O Si Si Si O Si O O O Si O O O Si Si O O O Si O Si O O Si O Si O O Si O O O O O Si O O O O O O Si O Si Si O O O Si O O Si O O Hf O O O O O Hf O Hf Hf O O O Hf Hf O Hf Hf O O Hf Hf O O O O O O O O O Hf O O Hf Hf O O O O O O O Hf O O O Hf Hf Hf O Hf Hf O O O Hf O O O Hf O O O Hf O Hf O Hf O O Ta O O O O O O Ta O O O O O Ta O Be Be O O Ta O Ta O Ta", "tags": "1110101011001110101010100111111101010000011100000000000110011100111100011122121222121121222221111111221212212122121121211121112222122112211121221111111111111111111111111", "positions_angstrom": [[1.996, 3.254, 11.907], [7.46, 8.077, 9.708], [9.276, 1.64, 12.168], [5.884, 2.443, 5.478], [10.102, 0.334, 12.632], [0.564, 1.267, 5.393], [4.058, 0.635, 12.211], [8.22, 1.629, 8.278], [8.878, 6.002, 9.352], [3.8, 6.657, 9.1], [4.979, 0.571, 7.244], [3.121, 4.092, 7.661], [9.331, 9.434, 12.229], [1.773, 7.392, 14.43], [7.278, 8.08, 13.405], [8.508, 2.124, 5.239], [6.234, 10.432, 13.999], [9.2, 8.319, 5.856], [1.289, 8.318, 8.964], [8.0, 7.351, 5.25], [5.506, 0.938, 9.791], [5.835, 0.018, 8.497], [8.794, 8.006, 12.81], [1.862, 1.843, 8.756], [3.276, 1.653, 5.61], [5.933, 8.356, 10.154], [8.291, 1.98, 9.808], [3.396, 5.091, 8.967], [0.286, 5.182, 11.088], [1.489, 4.709, 12.1], [8.363, 4.07, 11.331], [2.522, 7.529, 9.61], [7.012, 6.582, 7.526], [9.194, 5.445, 10.874], [3.934, 6.487, 6.148], [0.154, 8.884, 9.792], [9.583, 1.3, 7.475], [5.411, 6.386, 5.454], [4.66, 1.943, 6.428], [0.157, 7.94, 5.206], [6.974, 6.236, 5.925], [10.016, 0.339, 14.263], [3.013, 1.83, 9.872], [8.124, 2.427, 11.328], [1.915, 0.639, 7.664], [9.534, 1.0, 5.872], [1.792, 3.168, 7.793], [2.84, 7.321, 5.289], [8.152, 7.243, 8.487], [7.395, 0.229, 8.09], [2.162, 9.77, 5.403], [4.149, 7.168, 7.59], [7.429, 4.682, 5.607], [3.195, 5.057, 6.373], [1.643, 8.293, 5.786], [1.234, 0.484, 12.29], [4.992, 7.017, 10.211], [9.048, 9.944, 5.604], [7.467, 2.858, 7.52], [8.829, 6.698, 11.864], [6.486, 5.296, 14.506], [5.488, 0.747, 11.384], [4.41, 3.12, 7.517], [1.981, 0.748, 6.018], [2.696, 10.387, 12.802], [0.648, 1.934, 9.822], [5.302, 9.074, 8.862], [2.712, 8.838, 12.322], [7.337, 3.072, 5.912], [9.196, 7.953, 7.458], [1.437, 8.235, 7.383], [6.463, 10.093, 15.56], [5.746, 8.469, 18.315], [0.676, 8.549, 19.935], [2.192, 0.448, 23.366], [0.44, 6.846, 23.79], [4.225, 0.583, 19.592], [2.196, 9.695, 21.782], [7.427, 0.529, 19.479], [5.693, 9.702, 21.778], [9.192, 0.449, 23.364], [5.693, 7.175, 21.979], [9.15, 9.816, 19.593], [5.692, 0.452, 23.362], [3.945, 5.825, 20.045], [2.637, 10.316, 14.468], [5.692, 1.925, 21.972], [7.39, 2.048, 17.946], [7.444, 8.289, 22.262], [7.443, 4.406, 23.735], [5.692, 5.701, 23.367], [0.444, 3.034, 22.264], [3.944, 4.406, 23.738], [7.391, 3.283, 20.042], [7.381, 7.139, 18.357], [0.434, 2.009, 18.495], [5.57, 5.92, 18.108], [2.368, 6.261, 18.158], [0.283, 0.562, 19.9], [0.297, 6.223, 16.551], [0.443, 4.404, 23.735], [9.193, 7.17, 21.969], [9.293, 0.566, 17.724], [7.446, 6.849, 23.789], [2.135, 0.795, 18.328], [7.444, 3.038, 22.261], [2.193, 7.167, 21.976], [7.498, 8.556, 20.163], [3.942, 8.287, 22.266], [9.07, 4.584, 19.588], [7.443, 9.656, 23.737], [0.441, 9.654, 23.732], [7.41, 5.852, 19.953], [2.193, 1.917, 21.974], [5.507, 8.763, 15.753], [3.886, 8.562, 20.158], [3.941, 6.847, 23.794], [5.688, 4.581, 19.68], [9.194, 1.92, 21.974], [7.209, 6.895, 16.244], [3.875, 3.322, 20.109], [2.111, 4.775, 19.642], [3.942, 3.038, 22.264], [4.075, 7.213, 18.586], [5.601, 3.049, 18.202], [2.257, 9.888, 19.723], [2.192, 5.698, 23.367], [5.692, 4.453, 21.78], [3.942, 1.597, 23.79], [3.944, 9.656, 23.739], [3.804, 2.141, 18.368], [7.442, 1.599, 23.787], [9.19, 9.698, 21.779], [0.46, 3.343, 20.126], [5.813, 9.853, 19.726], [9.194, 4.447, 21.778], [0.443, 1.596, 23.793], [0.243, 5.834, 19.419], [0.678, 7.427, 18.083], [8.053, 9.57, 15.752], [9.192, 5.7, 23.361], [9.23, 3.024, 18.245], [0.444, 8.284, 22.261], [2.195, 4.446, 21.783], [6.432, 0.647, 16.81], [7.763, 4.932, 15.885], [9.184, 8.234, 18.26], [0.578, 9.024, 16.458], [2.629, 8.872, 17.846], [8.406, 5.382, 17.736], [9.683, 7.682, 14.129], [6.001, 9.528, 11.404], [9.757, 10.245, 16.004], [6.645, 1.826, 11.855], [2.12, 3.339, 18.164], [3.776, 1.123, 16.538], [9.218, 4.975, 14.8], [1.007, 4.913, 13.656], [5.888, 7.117, 14.745], [7.481, 3.144, 16.247], [1.811, 2.184, 10.864], [6.139, 9.188, 13.032], [2.715, 5.869, 12.066], [4.132, 6.464, 14.847], [2.371, 10.471, 16.357], [0.856, 1.13, 16.324], [3.194, 7.235, 13.249], [4.988, 8.005, 13.165], [0.226, 6.239, 14.727]]}, "structure_after_r2SCAN": {"cell_angstrom": [10.5, 10.5, 29.0], "elements": "O O O O Si O O Si O Si O Si O O O O O Si Si O O Si Si Si O Si O O O Si O O O Si Si O O O Si O Si O O Si O Si O O Si O O O O O Si O O O O O O Si O Si Si O O O Si O O Si O O Hf O O O O O Hf O Hf Hf O O O Hf Hf O Hf Hf O O Hf Hf O O O O O O O O O Hf O O Hf Hf O O O O O O O Hf O O O Hf Hf Hf O Hf Hf O O O Hf O O O Hf O O O Hf O Hf O Hf O O Ta O O O O O O Ta O O O O O Ta O Be Be O O Ta O Ta O Ta", "tags": "1110101011001110101010100111111101010000011100000000000110011100111100011122121222121121222221111111221212212122121121211121112222122112211121221111111111111111111111111", "positions_angstrom": [[2.111, 3.18, 11.896], [7.476, 8.049, 9.733], [9.382, 1.606, 12.156], [5.884, 2.443, 5.478], [10.216, 0.297, 12.579], [0.564, 1.267, 5.393], [4.16, 0.626, 12.209], [8.22, 1.629, 8.278], [8.907, 6.002, 9.344], [3.797, 6.653, 9.094], [4.979, 0.571, 7.244], [3.121, 4.092, 7.661], [9.444, 9.397, 12.185], [1.942, 7.318, 14.288], [7.43, 7.969, 13.316], [8.508, 2.124, 5.239], [6.369, 10.305, 13.999], [9.2, 8.319, 5.856], [1.302, 8.329, 8.958], [8.0, 7.351, 5.25], [5.552, 0.936, 9.802], [5.835, 0.018, 8.497], [8.97, 7.961, 12.774], [1.862, 1.843, 8.756], [3.276, 1.653, 5.61], [5.948, 8.346, 10.143], [8.338, 1.966, 9.805], [3.397, 5.088, 8.97], [0.43, 5.082, 10.898], [1.614, 4.65, 11.945], [8.488, 4.045, 11.323], [2.522, 7.523, 9.607], [7.012, 6.582, 7.526], [9.329, 5.395, 10.808], [3.934, 6.487, 6.148], [0.172, 8.888, 9.795], [9.583, 1.3, 7.475], [5.411, 6.386, 5.454], [4.66, 1.943, 6.428], [0.157, 7.94, 5.206], [6.974, 6.236, 5.925], [10.132, 0.276, 14.218], [3.072, 1.818, 9.808], [8.228, 2.403, 11.322], [1.915, 0.639, 7.664], [9.534, 1.0, 5.872], [1.792, 3.168, 7.793], [2.84, 7.321, 5.289], [8.152, 7.243, 8.487], [7.395, 0.229, 8.09], [2.162, 9.77, 5.403], [4.149, 7.168, 7.59], [7.429, 4.682, 5.607], [3.195, 5.057, 6.373], [1.643, 8.293, 5.786], [1.35, 0.402, 12.272], [4.99, 7.022, 10.214], [9.048, 9.944, 5.604], [7.467, 2.858, 7.52], [9.123, 6.624, 11.889], [6.647, 5.137, 14.398], [5.59, 0.733, 11.382], [4.41, 3.12, 7.517], [1.981, 0.748, 6.018], [2.82, 10.308, 12.724], [0.689, 1.918, 9.86], [5.315, 9.071, 8.862], [2.885, 8.776, 12.189], [7.337, 3.072, 5.912], [9.196, 7.953, 7.458], [1.437, 8.235, 7.383], [6.61, 9.909, 15.539], [5.988, 8.227, 18.22], [0.914, 8.316, 19.825], [2.436, 0.213, 23.238], [0.683, 6.611, 23.662], [4.471, 0.351, 19.46], [2.439, 9.46, 21.654], [7.679, 0.311, 19.405], [5.937, 9.467, 21.65], [9.435, 0.214, 23.236], [5.936, 6.94, 21.851], [9.382, 9.591, 19.47], [5.936, 0.217, 23.235], [4.199, 5.591, 19.93], [2.78, 10.132, 14.381], [5.936, 1.69, 21.845], [7.633, 1.851, 17.861], [7.687, 8.054, 22.134], [7.687, 4.171, 23.607], [5.936, 5.466, 23.239], [0.688, 2.799, 22.136], [4.187, 4.17, 23.611], [7.636, 3.047, 19.914], [7.622, 6.918, 18.238], [0.669, 1.772, 18.345], [5.808, 5.673, 17.982], [2.603, 6.028, 18.072], [0.508, 0.329, 19.755], [0.574, 6.022, 16.417], [0.686, 4.169, 23.607], [9.437, 6.935, 21.841], [9.487, 0.352, 17.612], [7.689, 6.614, 23.661], [2.381, 0.574, 18.231], [7.687, 2.803, 22.133], [2.436, 6.932, 21.848], [7.738, 8.326, 20.041], [4.185, 8.052, 22.138], [9.319, 4.365, 19.458], [7.686, 9.421, 23.609], [0.685, 9.419, 23.605], [7.648, 5.62, 19.833], [2.436, 1.682, 21.846], [5.658, 8.572, 15.695], [4.126, 8.326, 20.038], [4.184, 6.612, 23.666], [5.924, 4.355, 19.555], [9.437, 1.685, 21.846], [7.388, 6.701, 16.137], [4.099, 3.085, 19.985], [2.356, 4.521, 19.512], [4.186, 2.803, 22.136], [4.319, 6.971, 18.468], [5.836, 2.837, 18.097], [2.5, 9.65, 19.599], [2.436, 5.463, 23.24], [5.936, 4.218, 21.652], [4.185, 1.362, 23.662], [4.187, 9.42, 23.611], [4.053, 1.904, 18.223], [7.685, 1.364, 23.66], [9.434, 9.463, 21.651], [0.714, 3.11, 20.002], [6.062, 9.638, 19.595], [9.437, 4.212, 21.65], [0.686, 1.36, 23.665], [0.478, 5.599, 19.299], [0.919, 7.195, 17.966], [8.202, 9.395, 15.697], [9.436, 5.465, 23.233], [9.478, 2.814, 18.132], [0.687, 8.049, 22.133], [2.438, 4.211, 21.655], [6.58, 0.416, 16.836], [7.931, 4.746, 15.771], [9.419, 8.002, 18.141], [0.789, 8.821, 16.383], [2.865, 8.642, 17.732], [8.646, 5.176, 17.608], [9.843, 7.722, 14.142], [6.076, 9.519, 11.393], [9.938, 10.017, 15.898], [6.752, 1.796, 11.872], [2.368, 3.105, 18.029], [3.984, 0.913, 16.405], [9.376, 4.909, 14.699], [1.082, 4.909, 13.476], [6.056, 6.963, 14.62], [7.726, 2.935, 16.148], [1.913, 2.143, 10.823], [6.279, 9.106, 12.984], [2.851, 5.792, 11.907], [4.291, 6.327, 14.675], [2.575, 10.252, 16.262], [1.057, 0.909, 16.254], [3.349, 7.151, 13.091], [5.153, 7.902, 13.071], [0.378, 6.196, 14.607]]}, "run_times": ["melt and quench of 2 cells with the learned potential PET-MAD, 64 runs (169 atoms): 2,091 to 5,476 s each on 4 vCPUs (AMD EPYC, Intel Xeon).", "r²SCAN relaxation, 128 runs (169 atoms): 141 to 1,250 s each on 16 vCPUs (AMD EPYC, Intel Xeon).", "HSE06 single point, 4 runs (169 atoms): 439 to 1,078 s each on 16 vCPUs (AMD EPYC, Intel Xeon)."]}